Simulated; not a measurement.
{"material": "amorphous Sn₆₇Al₃₃ oxide", "family": "amorphous oxide semiconductors", "design": {"base": "Sn", "second": "Al", "second_percent": 33, "third": null, "third_percent": 0, "fourth": null, "fourth_percent": 0}, "nominal_atomic_percent": {"Al": 11.64, "O": 64.73, "Sn": 23.63}, "method": "One cell of this glass, which learned potentials quenched from the melt and DFT then relaxed. One cell's values scatter about the glass's. Springs kept the hot anions from pairing. So fast a quench leaves more disorder than a real glass has, and the composition may really crystallise or unmix. VASP then calculated the cells in r²SCAN+rVV10 at one k-point, without spin. A cell counts as relaxed if no force is over 0.15 eV/Å. A learned potential proposes how the ions follow a strain or a field, and directions in which it slides are pinned. That can leave one cell's modulus a fifth too high. The moduli are Voigt's averages, an upper bound. Neighbours are counted within 1.32 times the cation's usual distance to its three nearest anions, and their means are over the cations. The mean bond length averages each kind of bond's median. The formation energy is from the elements' crystals and molecules, whose runs had their own cutoff and k-meshes, with no correction. The electrons' responses are plain r²SCAN's. The spectrum is of independent electrons on a finer mesh, with the empty bands raised by HSE06's shift. Tauc's line is fitted where α is 30,000 to 200,000 per cm, and no gap is given where it ends well below the cells' lowest transitions. The index is at 633 nm, from ε∞ in a finite field, with that spectrum's dispersion.", "check_against_measurements": {"summary": "Against measurements on dense films and bulk glasses of oxides and oxynitrides, this method's mean error, and its root-mean-square error in a change, were: density 1% low and 5% (45 cases); Young's modulus 18% low and 21% (29 cases); index 1% high and 3% (34 cases); dielectric constant κ 3% low and 37% (76 cases); Tauc gap 13% low and 23% (31 cases, and 1 with no value). Over amorphous materials of all sorts, they were 1% high and 2% for 50 bond lengths, and 1% high and 13% for 53 coordination numbers. No formation energy or thermal conductivity was compared.", "properties": {"density": {"bar": "met", "least_change_taken_as_resolved": "12%"}, "Young's modulus": {"bar": "missed, with an error in a change of 21% (23% among films), against a bar of 11% and 64% for predicting no change", "least_change_taken_as_resolved": "26%"}, "refractive index": {"bar": "missed, with an error in a change of 4.1% among films, against a bar of 3.5% and 19% for predicting no change", "least_change_taken_as_resolved": "7%"}, "dielectric constant κ": {"bar": "missed, with an error in a change of 37% (45% among films), against a bar of 15% and 90% for predicting no change", "least_change_taken_as_resolved": "57%"}, "mean bond length": {"bar": "missed, with an error in a change of 2.7% among films, against a bar of 2% and 22% for predicting no change", "least_change_taken_as_resolved": "4%"}, "mean coordination number": {"bar": "missed, with an error in a change of 13% (15% among films), against a bar of 10% and 69% for predicting no change", "least_change_taken_as_resolved": "17%"}}}, "atoms_in_the_cell": {"Al": 12, "O": 66, "Sn": 24}, "density_g_per_cm3": 5.681, "youngs_modulus_gpa": 136.434, "mean_coordination": 5.556, "mean_bond_length_angstrom": 1.994, "formation_energy_ev_per_atom": -2.172, "static_dielectric_constant": 13.126, "refractive_index": 1.942, "tauc_gap_ev": 2.952, "bulk_modulus_gpa": 122.21, "shear_modulus_gpa": 51.918, "electronic_dielectric_constant": 3.639, "hse06_gap_between_levels_at_gamma_ev": 2.879, "failures": [], "structure_from_the_learned_potential": {"cubic_cell_side_angstrom": 10.738, "positions_angstrom": {"Al": [[5.013, 2.233, 2.098], [6.353, 8.618, 3.872], [5.913, 1.173, 7.794], [8.851, 4.178, 3.746], [3.571, 6.663, 9.5], [5.878, 7.886, 0.441], [0.631, 3.586, 2.781], [2.377, 5.217, 7.244], [10.017, 1.024, 2.691], [4.646, 10.621, 5.61], [7.825, 6.568, 8.882], [0.673, 1.013, 8.952]], "O": [[1.098, 1.806, 2.578], [3.048, 8.727, 2.731], [4.713, 1.472, 9.121], [9.972, 7.881, 1.544], [9.741, 4.509, 5.502], [0.198, 10.164, 2.222], [1.2, 3.157, 4.803], [6.858, 8.151, 8.103], [10.086, 10.423, 8.969], [6.054, 1.018, 5.975], [4.735, 2.762, 3.809], [5.895, 0.743, 1.702], [3.836, 2.615, 0.809], [8.052, 8.35, 4.206], [9.237, 7.678, 8.698], [7.619, 5.541, 4.038], [8.96, 0.632, 1.246], [10.711, 5.96, 9.995], [2.894, 4.999, 10.399], [5.531, 4.418, 9.659], [3.511, 1.0, 2.66], [0.386, 7.917, 4.104], [0.834, 1.362, 7.179], [0.353, 4.036, 1.002], [5.358, 10.057, 4.07], [5.257, 4.973, 5.61], [8.285, 4.737, 9.386], [3.565, 9.164, 6.034], [1.553, 6.519, 1.726], [1.987, 2.497, 9.722], [5.099, 10.291, 7.577], [9.548, 7.248, 5.99], [0.702, 8.677, 7.114], [7.385, 0.647, 8.742], [10.212, 2.582, 9.123], [2.026, 5.812, 5.672], [0.966, 8.679, 10.508], [3.211, 0.938, 5.579], [5.912, 7.751, 5.433], [4.3, 6.998, 0.362], [5.621, 9.613, 10.539], [2.433, 4.003, 2.764], [8.925, 2.225, 6.773], [8.471, 10.11, 6.384], [2.219, 10.696, 8.528], [3.768, 8.383, 8.904], [7.353, 5.746, 7.307], [6.526, 2.882, 7.678], [8.171, 9.446, 10.451], [8.504, 4.945, 1.657], [0.633, 0.748, 10.736], [5.959, 8.484, 2.137], [3.246, 10.461, 0.512], [4.808, 5.85, 2.872], [0.611, 10.454, 4.994], [10.482, 5.208, 3.254], [6.075, 3.676, 1.865], [3.619, 3.968, 7.718], [0.888, 4.314, 7.703], [7.468, 3.068, 4.323], [6.983, 6.655, 10.505], [9.755, 2.772, 3.14], [8.959, 0.302, 3.999], [7.426, 2.477, 10.534], [4.606, 6.339, 7.977], [2.089, 6.482, 8.475]], "Sn": [[0.239, 6.133, 5.028], [4.958, 8.191, 7.229], [4.456, 9.964, 2.156], [2.809, 2.265, 4.113], [3.291, 5.565, 1.691], [5.603, 4.651, 7.477], [7.215, 0.45, 0.224], [3.876, 3.265, 9.644], [10.112, 9.857, 0.325], [2.198, 1.374, 0.98], [8.377, 9.558, 8.329], [1.82, 10.275, 6.546], [1.167, 8.413, 2.304], [0.043, 2.987, 6.415], [9.762, 9.249, 5.01], [3.969, 10.278, 9.405], [0.521, 7.707, 8.84], [0.708, 4.108, 9.766], [8.279, 2.765, 8.715], [7.872, 1.342, 5.28], [5.859, 4.447, 3.84], [7.67, 6.749, 5.599], [7.088, 4.516, 0.327], [10.223, 5.939, 1.265]]}}, "structure_relaxed_by_dft": {"cubic_cell_side_angstrom": 10.732, "positions_angstrom": {"Al": [[5.003, 2.233, 2.1], [6.352, 8.61, 3.863], [5.911, 1.167, 7.786], [8.842, 4.187, 3.739], [3.577, 6.659, 9.495], [5.884, 7.887, 0.437], [0.63, 3.584, 2.787], [2.374, 5.213, 7.241], [10.015, 1.031, 2.688], [4.645, 10.618, 5.606], [7.831, 6.562, 8.875], [0.669, 1.015, 8.946]], "O": [[1.088, 1.803, 2.58], [3.051, 8.709, 2.724], [4.711, 1.469, 9.111], [9.957, 7.88, 1.537], [9.729, 4.521, 5.5], [0.211, 10.162, 2.222], [1.198, 3.158, 4.798], [6.862, 8.144, 8.079], [10.083, 10.413, 8.965], [6.057, 1.015, 5.969], [4.73, 2.767, 3.811], [5.889, 0.745, 1.708], [3.831, 2.592, 0.801], [8.052, 8.356, 4.199], [9.237, 7.676, 8.694], [7.613, 5.549, 4.035], [8.949, 0.633, 1.252], [10.696, 5.956, 9.99], [2.897, 4.991, 10.393], [5.523, 4.408, 9.656], [3.505, 0.997, 2.671], [0.382, 7.909, 4.081], [0.82, 1.362, 7.172], [0.342, 4.022, 1.005], [5.356, 10.049, 4.069], [5.254, 4.965, 5.614], [8.285, 4.724, 9.381], [3.561, 9.164, 6.026], [1.553, 6.511, 1.72], [1.975, 2.489, 9.711], [5.104, 10.279, 7.572], [9.553, 7.257, 5.995], [0.725, 8.662, 7.113], [7.387, 0.65, 8.727], [10.2, 2.576, 9.128], [2.03, 5.813, 5.666], [0.975, 8.675, 10.512], [3.213, 0.948, 5.585], [5.91, 7.746, 5.424], [4.307, 6.992, 0.36], [5.619, 9.615, 10.533], [2.435, 3.992, 2.754], [8.913, 2.24, 6.759], [8.49, 10.114, 6.378], [2.218, 10.696, 8.525], [3.77, 8.376, 8.896], [7.355, 5.735, 7.309], [6.521, 2.876, 7.672], [8.159, 9.439, 10.445], [8.495, 4.931, 1.665], [0.63, 0.734, 10.729], [5.963, 8.479, 2.131], [3.244, 10.453, 0.52], [4.787, 5.862, 2.899], [0.62, 10.447, 4.986], [10.478, 5.206, 3.252], [6.042, 3.692, 1.856], [3.613, 3.966, 7.714], [0.884, 4.311, 7.703], [7.456, 3.073, 4.311], [6.982, 6.649, 10.494], [9.749, 2.77, 3.165], [8.961, 0.302, 3.992], [7.412, 2.468, 10.53], [4.614, 6.334, 7.976], [2.09, 6.468, 8.479]], "Sn": [[0.241, 6.14, 5.025], [4.953, 8.186, 7.214], [4.452, 9.957, 2.159], [2.808, 2.266, 4.114], [3.294, 5.56, 1.69], [5.604, 4.645, 7.481], [7.206, 0.448, 0.23], [3.867, 3.254, 9.637], [10.098, 9.846, 0.332], [2.187, 1.368, 0.982], [8.373, 9.553, 8.317], [1.82, 10.274, 6.545], [1.171, 8.407, 2.285], [0.037, 2.995, 6.407], [9.759, 9.25, 4.988], [3.963, 10.269, 9.402], [0.527, 7.704, 8.841], [0.701, 4.103, 9.768], [8.27, 2.753, 8.712], [7.87, 1.347, 5.267], [5.853, 4.451, 3.84], [7.673, 6.749, 5.604], [7.082, 4.509, 0.325], [10.213, 5.935, 1.268]]}}, "run_times": ["melt and quench on the learned potential PET-MAD-S 1.6 (with VASP's single points, to correct its pressure), 6 runs (102 atoms): 2,286 to 4,999 s each on 16 vCPUs (AMD EPYC, Intel Xeon).", "r²SCAN+rVV10 relaxation in VASP, 6 runs (102 atoms): 350 to 954 s each on 16 vCPUs (AMD EPYC).", "r²SCAN response to a field in VASP, 4 runs (102 atoms): 1,038 to 2,095 s each on 16 vCPUs (AMD EPYC, Intel Xeon).", "r²SCAN+rVV10 force constants in VASP, 4 runs (102 atoms): 686 to 1,490 s each on 16 vCPUs (AMD EPYC, Intel Xeon).", "r²SCAN+rVV10 elastic constants in VASP, 6 runs (102 atoms): 800 to 1,755 s each on 16 vCPUs (AMD EPYC, Intel Xeon).", "HSE06 levels in VASP, 4 runs (102 atoms): 203 to 371 s each on 16 vCPUs (AMD EPYC).", "r²SCAN optical spectrum in VASP, 4 runs (102 atoms): 983 to 1,701 s each on 16 vCPUs (AMD EPYC, Intel Xeon)."]}